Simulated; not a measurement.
{"guest": "Pd", "face": "IrSi(011)", "about": "Pd in place of Ir, from the face inwards. That bears on whether it gathers at the face of a growing film of IrSi, or is buried in it. The face was cut from the crystal with a = 5.56, b = 3.29, c = 6.27 Å, with Si outermost.", "method": "Plane-wave PAW DFT in VASP 6.6.1, with its usual datasets at 450 eV. rev-vdW-DF2 made the structures, from the proposals of the learned potential PET-MAD. RPBE, BEEF-vdW and r²SCAN+rVV10 are single points on those, with all lengths scaled to each one's own lattice. The face is an ideal one, in a small cell with no other defect, and energies are electronic unless they say otherwise. The slab is Ir32Si32, 10.3 Å thick with its lowest 20 atoms held, in a cell of 0.79 nm² by 24.1 Å. Its k-mesh is 3×3 for structures and 4×4 shifted for energies, which are extrapolated from a Gaussian smearing of 0.2 eV, and have a dipole correction. The slab's runs have no spin, and each state was tested for a magnet from one start in rev-vdW-DF2. Against rev-vdW-DF2's, lengths are +0.6% in RPBE, +0.3% in BEEF-vdW, -0.5% in r²SCAN+rVV10. The guest is counted from solid Pd, and the atom that it replaces from solid Ir, which needn't be in equilibrium with this compound.", "search": "One Ir atom was replaced in each of 3 of its planes. At each site, PET-MAD relaxed 32 starts up to 1.5 Å off the site, and DFT the lowest one or two that stayed within 2.4 Å of it and left the other atoms on theirs. Any structure in which whole planes of the film had slid was set aside, even if lower, since these values are for the unfaulted film. The guest may be lower between the atoms, on top of the face, or where a neighbour has filled the site, none of which is sought here, and nor is any barrier.", "known_errors": ["Our check against measurements, mostly quoted ones, had only lone atoms in pure metals, with no halogen and only two on a lattice site. It added the interstitials' zero-point energies. For the deepest H's energy against the enthalpy of solution in the bulk, in 14 cases (H), rev-vdW-DF2 was off by a mean 0.11 eV (24% of their mean size), and by 21% in the changes between them, which met our mark. The first figure is 42% in RPBE, 52% in BEEF-vdW and 23% in r²SCAN+rVV10. For the face's state against the deepest, beside the enthalpy of segregation, in 15 cases (C, S, Si and H), rev-vdW-DF2 was off by a mean 0.29 eV (23% of their mean size), and by 56% in the changes between them, which missed our mark. The first figure is 25% in RPBE, 25% in BEEF-vdW and 30% in r²SCAN+rVV10. Those on a lattice site were off by 0.70 eV (50%) and 0.75 eV (79%), against measurements that we had marked beforehand as weak.", "In random samples, the differences between a case's states and tops moved by a mean 0.01 eV (1% of their mean size) and at most 0.10 eV, in 174 cases, with two more k-points each way in rev-vdW-DF2. Lone atoms' formation energies then moved by a mean 0.01 eV (1% of their mean size) and at most 0.14 eV, in 171 cases. The Bader charges' grid wasn't tested.", "Our DFT code, a second code with its own datasets, differed on the energies between states and tops by a mean 0.02 eV (1% of their mean size) and at most 0.14 eV, in 122 cases, and in r²SCAN+rVV10 by a mean 0.02 eV (1% of their mean size) and at most 0.15 eV, in 122 cases. It didn't repeat the formation energies.", "On lattice sites, a larger slab moved those differences in rev-vdW-DF2 by a mean 0.11 eV (13% of their mean size) and at most 0.53 eV, in 18 cases, and the formation energies by a mean 0.09 eV (5% of their mean size) and at most 0.59 eV, in 20 cases.", "Between the atoms, a larger slab moved those differences in rev-vdW-DF2 by a mean 0.08 eV (4% of their mean size) and at most 0.37 eV, in 9 cases, and the formation energies by a mean 0.05 eV (4% of their mean size) and at most 0.20 eV, in 9 cases.", "With three times the starts, on the same potential, 1 of 119 states and 1 of 15 tops were new or over 0.05 eV lower."], "sites": [{"site_under_the_outermost_atoms_Å": 0.6, "the_guest_lies": "in the site", "formation_energy_eV": {"rev-vdW-DF2": -0.32, "RPBE": -0.2, "BEEF-vdW": -0.13, "r²SCAN+rVV10": -0.18, "range": "0.19 eV, 92% of their mean size", "signs": "agree"}, "energy_over_that_at_3.5_Å_eV": {"rev-vdW-DF2": -0.15, "RPBE": -0.12, "BEEF-vdW": -0.17, "r²SCAN+rVV10": -0.14, "range": "0.05 eV, 34% of their mean size", "signs": "agree"}, "in_rev-vdW-DF2": {"move_off_the_site_Å": 0.11, "height_over_the_clean_face's_outermost_atoms_Å": -0.48, "nearest_neighbours_Å": {"Si": [2.44, 2.46, 2.46, 2.49, 2.5], "Ir": [2.8, 2.85]}, "bader_charge_e": -0.55, "largest_move_of_a_film_atom_Å": 0.08, "it_and_its_neighbours_Å": "Pd 0.00 0.00 -0.48; Si 0.95 -2.19 0.03; Si -0.18 2.21 -1.54; Si -2.35 -0.55 0.03; Si -0.35 -1.14 -2.66; Si 2.23 -0.46 -1.52; Ir -1.26 -2.48 -0.83; Ir 2.14 1.85 -0.85"}}, {"site_under_the_outermost_atoms_Å": 0.8, "the_guest_lies": "in the site", "formation_energy_eV": {"rev-vdW-DF2": -0.37, "RPBE": -0.27, "BEEF-vdW": -0.2, "r²SCAN+rVV10": -0.26, "range": "0.17 eV, 62% of their mean size", "signs": "agree"}, "energy_over_that_at_3.5_Å_eV": {"rev-vdW-DF2": -0.21, "RPBE": -0.2, "BEEF-vdW": -0.24, "r²SCAN+rVV10": -0.21, "range": "0.04 eV, 19% of their mean size", "signs": "agree"}, "in_rev-vdW-DF2": {"move_off_the_site_Å": 0.21, "height_over_the_clean_face's_outermost_atoms_Å": -0.64, "nearest_neighbours_Å": {"Si": [2.42, 2.44, 2.47, 2.47, 2.7], "Ir": [2.8, 2.84]}, "bader_charge_e": -0.5, "largest_move_of_a_film_atom_Å": 0.12, "it_and_its_neighbours_Å": "Pd 0.00 0.00 -0.64; Si -2.27 0.48 0.04; Si 2.23 0.47 -1.51; Si -0.93 2.11 -1.53; Si 0.11 -2.37 0.05; Si -1.23 -1.28 -2.68; Ir -2.11 -1.83 -0.55; Ir 1.29 2.53 -0.58"}}, {"site_under_the_outermost_atoms_Å": 3.5, "the_guest_lies": "in the site", "formation_energy_eV": {"rev-vdW-DF2": -0.16, "RPBE": -0.07, "BEEF-vdW": 0.04, "r²SCAN+rVV10": -0.04, "range": "0.20 eV, of values near zero", "signs": "differ"}, "in_rev-vdW-DF2": {"move_off_the_site_Å": 0.12, "height_over_the_clean_face's_outermost_atoms_Å": -3.43, "nearest_neighbours_Å": {"Si": [2.43, 2.47, 2.48, 2.52, 2.59, 2.63], "Ir": [2.8, 2.8, 2.96]}, "bader_charge_e": -0.56, "largest_move_of_a_film_atom_Å": 0.17, "it_and_its_neighbours_Å": "Pd 0.00 0.00 -3.43; Si 1.01 0.53 -5.58; Si 2.28 -0.42 -2.59; Si -0.09 2.34 -2.62; Si 0.96 -2.08 -4.48; Si -2.32 -0.42 -4.50; Si -0.97 -1.47 -1.47; Ir -1.32 -2.46 -3.69; Ir 2.08 1.86 -3.70; Ir -1.03 0.88 -0.80"}}], "run_times": ["rev-vdW-DF2 single points on a crystal at several volumes in VASP, 3 runs (1 to 8 atoms): 359 to 931 s each on 16 vCPUs (AMD EPYC).", "RPBE single points on a crystal at several volumes in VASP, 3 runs (1 to 8 atoms): 25 to 225 s each on 16 vCPUs (AMD EPYC).", "BEEF-vdW single points on a crystal at several volumes in VASP, 3 runs (1 to 8 atoms): 225 to 875 s each on 16 vCPUs (AMD EPYC, Intel Xeon).", "r²SCAN+rVV10 single points on a crystal at several volumes in VASP, 3 runs (1 to 8 atoms): 80 to 589 s each on 16 vCPUs (AMD EPYC).", "a search with the learned potential PET-MAD, 4 runs (64 atoms): 48 to 78 s each on 16 vCPUs (AMD EPYC).", "rev-vdW-DF2 relaxation of a slab in VASP, with the learned potential PET-MAD choosing the steps, 5 runs (64 atoms): 951 to 1,585 s each on 16 vCPUs (AMD EPYC, Intel Xeon).", "rev-vdW-DF2 single point on a slab in VASP, with Bader's charges by critic2, 4 runs (64 atoms): 539 to 765 s each on 16 vCPUs (AMD EPYC).", "RPBE, BEEF-vdW and r²SCAN+rVV10 single points on a slab in VASP, 4 runs (64 atoms): 1,729 to 2,515 s each on 16 vCPUs (AMD EPYC, Intel Xeon).", "rev-vdW-DF2 test for spin in VASP, 4 runs (64 atoms): 1,096 to 1,853 s each on 16 vCPUs (AMD EPYC, Intel Xeon)."]}